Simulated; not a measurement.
{"formula": "Gd2Mn3Sb4S12", "space_group": "P-1", "property": "refractive index and optical absorption", "method": {"name": "r²SCAN by independent particles, moved to HSE06's gap, without excitons, local fields, phonons or spin–orbit coupling", "program": "dft", "known_error": "We have no test on magnets, and in our tests on 54 other crystals with direct gaps over 1.2 eV, it missed the refractive index measured below the gap by 3% on average."}, "notes": ["In a magnet one shift for all transitions is crude, and those within an ion's own shell, which colour many such crystals, are missing. If p, d or f levels of Sb form a band edge, spin–orbit coupling mixes them, which can brighten a weak or forbidden transition, though not one that parity forbids, and can shrink the spread between polarisations. r²SCAN misplaces the f levels of Gd, so the transitions from or to them are unreliable.", "The onsets share the error of HSE06's gap. In our tests on 44 magnetic insulators of 3d metals, HSE06 missed the measured gap, mostly an edge of absorption, by 0.7 eV on average, and was usually too wide.", "The remaining notes are on the crystal's structure and ground state.", "A non-collinear magnetic order, of which none was calculated, may be lower.", "r²SCAN can choose the wrong magnetic order, or give one to a crystal that really has none."], "caution": "Some of these results are doubtful; see the notes after them.", "structure": {"cell": {"a": 3.862, "b": 10.185, "c": 12.117, "alpha": 93.62, "beta": 98.57, "gamma": 100.64}, "sites": [["Gd", "2i", 0.1138, 0.3468, 0.8625], ["Mn", "1a", 0, 0, 0], ["Mn", "2i", 0.2226, 0.9935, 0.3819], ["Sb", "2i", 0.2822, 0.7343, 0.8205], ["Sb", "2i", 0.4873, 0.3355, 0.5529], ["S", "2i", 0.0819, 0.4714, 0.6542], ["S", "2i", 0.1379, 0.0859, 0.1962], ["S", "2i", 0.1863, 0.8616, 0.544], ["S", "2i", 0.2685, 0.4446, 0.1008], ["S", "2i", 0.4173, 0.8174, 0.0249], ["S", "2i", 0.479, 0.198, 0.7136]], "relaxed_in": "r²SCAN", "starting_structure": "a measured one from the Crystallography Open Database"}, "values": {"refractive_index_at_long_wavelengths": 3.05, "electronic_permittivity": 9.29, "refractive_index_at_589_nm": 3.61, "refractive_index_at_589_nm_by_polarisation": {"at 15° from c": 3.44, "at 48° from a": 3.6, "at 40° from b": 3.79}, "birefringence_at_long_wavelengths": 0.243, "birefringence_at_589_nm": 0.35, "abbe_number": null, "onset_of_direct_absorption_at_1_per_μm_eV": 2.08, "onset_above_band_gap_eV": 0.35, "onset_of_direct_absorption_at_10_per_μm_eV": 2.51, "direct_absorption_at_589_nm_per_μm": 1.5, "efficiency_of_an_ideal_solar_cell_0.5_μm_thick_by_direct_absorption_percent": 16.7}, "ground_state": {"method": "r²SCAN", "program": "dft", "energy_above_hull_meV_per_atom": 14, "magnetic_order": "antiferromagnetic"}, "notes_on_the_results": {"notes": ["Every transition is moved up by 0.58 eV, which makes the least direct gap 2.04 eV, as in HSE06. The band gap in HSE06 is 1.73 eV, and without phonons nothing is absorbed between the two.", "The transition across r²SCAN's least direct gap is weak: its Kane energy 2|p|²/m is 0.18 eV, as a mean over polarisations. The first transition at that point whose mean Kane energy is 1 eV or more lies 1.15 eV higher.", "Some polarisation reaches 1 per μm at 2.05 eV, and at 2.19 eV all of them do, a spread of 0.14 eV. The first polarisation lies at 6° from b and the last at 29° from a, 80° apart.", "Up to 9 eV, the mean ε₂, smoothed, has a peak of 13 at 4.7 eV.", "Light of 589 nm lies above the direct gap, so the index there is the real part of a complex one, which we haven't tested and which can change fast with the wavelength. The mean index rises by 0.5278 from 656 to 486 nm, for an Abbe number of 4.9, which doesn't count, since the crystal absorbs at or near those wavelengths.", "Sunlight (AM1.5G) offers 21.7 mA/cm² above the band gap of 1.73 eV, of which a film 500 nm thick on a mirror, with no reflection at its front, absorbs 12.8 by direct transitions. With only the radiative loss of a perfect absorber with that gap, a film's efficiency would be 16.7%. With so indirect a gap a real film also absorbs with a phonon's help, as silicon does, and could be far more efficient.", "The remaining notes are on the crystal's structure and ground state.", "The crystal's relaxation began in space group C2/m with 21 atoms in the primitive cell, and didn't keep that symmetry.", "Without a U, the gap in r²SCAN of a compound with moments on an open d shell can be several times too narrow."]}, "run_times": {"this_property": ["HSE06 single point with band energies (42 atoms, 6 k-points, bands at 8 k-points, spin-polarised): 3.1 min on 32 vCPUs (AMD EPYC).", "PBEsol+U single point (42 atoms, 4 k-points, spin-polarised): 19 s on 4 vCPUs (AMD EPYC).", "HSE06 single point (42 atoms, 6 k-points, spin-polarised): 9.4 min on 32 vCPUs (AMD EPYC).", "r²SCAN single point with independent-particle optics, 2 runs (42 atoms, 48 k-points, spin-polarised): 2.9 min (1 k-point for the optics, 138 empty bands) and 2.2 h (250 empty bands) on 16 vCPUs (AMD EPYC).", "Together these used 42 vCPU-hours."]}}